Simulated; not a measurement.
{"formula": "SiSe2", "space_group": "Ibam", "property": "relaxed structure and ground state", "method": {"name": "PBEsol", "program": "dft", "in_general": "The crystal is relaxed with density functional theory in a plane-wave PAW code, using PBEsol, a GGA functional, with spin. DFT starts from a learned potential's guess (PET-MAD or PET-OMat) where that lies near the starting structure, and from the starting structure too where the guess goes far. A few collinear magnetic orders are tried wherever a moment survives, and the relaxation keeps the starting symmetry unless such an order lowers it. All this is at 0 K, for perfectly ordered crystals, without zero-point energy, spin–orbit coupling, a Hubbard U or long-range dispersion forces."}, "values": {"volume_Å3_per_atom": 28.6, "density_g_per_cm3": 3.6, "formation_energy_eV_per_atom": -0.407, "band_gap_eV": 1.65, "least_direct_gap_eV": 1.71, "magnetic_order": "none"}, "structure": {"cell": {"a": 6.301, "b": 9.301, "c": 5.856}, "sites": [["Si", "4a", 0, 0, 0.25], ["Se", "8j", 0.2052, 0.1283, 0]], "relaxed_in": "PBEsol", "starting_structure": "a measured one from the Crystallography Open Database", "before_relaxation": {"space_group": "Ibam", "cell": {"a": 5.998, "b": 9.669, "c": 5.851}, "sites": [["Si", "4a", 0, 0, 0.25], ["Se", "8j", 0.2116, 0.1234, 0]]}}, "measured": ["Measured at an unlisted temperature: a = 5.998 Å, b = 9.669 Å and c = 5.851 Å (Peters and Krebs, Acta Crystallographica B 38, 1270, 1982; COD 2107125). The relaxed volume is 1.1% larger. In the measured cell, the relaxed fractional coordinates put every atom within 0.07 Å of its measured place."], "notes_on_the_results": {"notes": ["Relaxed SiSe₂: space group Ibam, 6 atoms in the primitive cell, 28.60 Å³ per atom, 3.60 g/cm³", "Neighbours: Si has 4 Se at 2.29 Å [SiSe₄ tetrahedron, angles 100 to 117°]. Se has 2 Si at 2.29 Å (80° apart). The shortest Si–Si distance is 2.93 Å.", "The strongest bonds, judged by their lengths, form chains, and the shortest contact between those is Se–Se at 3.74 Å.", "Formation energy: −0.407 eV per atom, from Si (space group Fd-3m) and trigonal Se (space group P3_121).", "Magnetism: no moments survive from a start with parallel spins.", "Band gap (PBEsol): 1.65 eV, indirect, from a point near k = (0.67, 0, 0) to the zone-boundary point k = (0, 1, 0). The least direct gap is 1.71 eV, at the zone-boundary point k = (0, 1, 0). Here k is in the reciprocal axes of the conventional cell."]}, "run_times": {"this_calculation": ["PBEsol single point (6 atoms, 48 k-points, spin-polarised): 5 s on 4 vCPUs (Intel Xeon).", "PBEsol relaxation, 3 runs (6 atoms): from 5 s (48 k-points, 2 steps) to 16 s (240 k-points, 6 steps) on 4 vCPUs (Intel Xeon), summing to 32 s.", "PBEsol single point with band energies, 2 runs (6 atoms, 72 k-points): 5 s (bands at 11 k-points) and 7 s (bands at 76 k-points) on 4 vCPUs.", "Together these used 3.3 vCPU-minutes."]}}